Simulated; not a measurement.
{"formula": "Ca2NiIn2", "space_group": "C2/m", "property": "orbital make-up of the electronic states", "method": {"name": "r²SCAN, with Löwdin's projections of the states", "program": "our DFT code", "known_error": "In our tests on 61 crystals, our DFT code and VASP agreed within 0.05 eV on a centre and 1 point on a share nine times in ten, but another choice of orbitals often changes a share by 10 to 60% of itself, and typically moves a centre by 0.1 eV, or by 0.3 for an early metal's d and 0.7 for a metal's p."}, "notes": ["Our DFT code projects the states on free atoms' orbitals, made orthogonal by Löwdin's method, and our own script averages over energy, so counts and shares are approximate.", "A shell's centre is the mean energy of the middle 80% of its filled states, over all its element's atoms, and its marks are the means around their 10% and 90% points. Its count includes its share of the bonds, so a formally empty shell has one too.", "Energies are from the Fermi level, and states are counted down to −12 eV, or −17 for In 5s and In 5p. A shell may have gaps between its marks, so its centre is a mean and needn't be a level. Weight in a distant band can pull a mark far out, and the centre too.", "Densities of states are of both spins, and are converged to about 5%, except beside narrow peaks and in dips. Those at the Fermi level are averaged over about 0.1 eV, so beside a steep edge they take in its tail.", "The rest of the states lies in shells that aren't named, such as most elements' outer s, or in no orbital, as between the atoms. Most metals' empty p shells aren't projected on, so their neighbours' counts and shares take in part of that weight.", "The empty d shell of Ca is projected on for the shares, and not for the counts.", "The d shell of Ca is wide enough to take in part of the neighbours' states, so its weight at the Fermi level can be too high.", "These states are calculated without spin–orbit coupling, which would split In 5p."], "values": {"filled_shells": {"Ni 3d": {"electrons_per_atom": 9.0, "centre_eV": -1.48, "lower_mark_eV": -2.1, "upper_mark_eV": -0.8}, "In 5s": {"electrons_per_atom": 1.5, "centre_eV": -5.46, "lower_mark_eV": -7.4, "upper_mark_eV": -2.0}, "In 5p": {"electrons_per_atom": 2.8, "centre_eV": -1.91, "lower_mark_eV": -4.8, "upper_mark_eV": -0.4}}, "states_at_the_fermi_level_per_eV_per_atom": 0.6, "mean_states_per_eV_per_atom_in_ranges_from_the_fermi_level": {"−1.5 to 0 eV": 1.08, "−0.3 to 0 eV": 0.56, "0 to 0.3 eV": 0.64, "0 to 1.5 eV": 0.58}, "shares_at_the_fermi_level_percent": {"In 5p": 45, "Ca 3d": 26, "Ni 3d": 17, "In 5s": 3, "the rest": 9}, "states_at_the_fermi_level_per_eV_per_atom_of_its_element": {"Ca 3d": 0.39, "Ni 3d": 0.5, "In 5s": 0.046, "In 5p": 0.67}}, "structure": {"cell": {"a": 11.441, "b": 4.179, "c": 11.57, "beta": 114.79}, "sites": [["Ca", "4i", 0.007, 0, 0.1646], ["Ca", "4i", 0.1952, 0, 0.623], ["Ni", "4i", 0.305, 0, 0.1732], ["In", "4i", 0.3202, 0, 0.9423], ["In", "4i", 0.4783, 0, 0.6182]], "relaxed_in": "r²SCAN", "starting_structure": "a calculated one from the Alexandria database"}, "ground_state": {"method": "r²SCAN", "program": "our DFT code", "energy_above_hull_meV_per_atom": 61, "magnetic_order": "none"}, "notes_on_the_results": {"notes": ["Within 1.5 eV of the Fermi level the density of states, per eV and atom and averaged over about 0.1 eV, is highest (2.79) at −1.35 eV. It stays above half of that from −1.83 to −1.18 eV, which reaches beyond those 1.5 eV. Within 1.5 eV of the Fermi level it is lowest (0.42) at +0.90 eV."]}, "run_times": {"this_property": ["Our DFT code, r²SCAN single point with density of states, 2 runs (10 atoms, 9×9×9 k-mesh, 17×17×17 k-mesh for the density of states): 2.1 to 2.4 min each on 16 vCPUs (AMD EPYC).", "Of these, the runs added for the analysis of the shells (methods run: r²SCAN) used 39 vCPU-minutes.", "Of these, the runs added for the analysis of the Fermi level (methods run: r²SCAN) used 33 vCPU-minutes.", "A calculation may also rest on runs that weren't added for it."]}}